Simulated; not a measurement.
{"formula": "Ba7Ca2Mn3V2O20", "space_group": "R-3m", "property": "magnetic ground state among collinear orders", "method": {"name": "r²SCAN+U (U = 1.7 eV on Mn and 1 eV on V)", "program": "dft", "known_error": "On oxides and halides with a U in our tests, it told rightly whether a magnet has a net moment or is an antiferromagnet in 158 of 184, missed measured ordered moments by 0.3 μB on average, and gave an order to 10 of 11 that really have none. Its competing phases and elements may have used one too. Put on one zero, their energies agreed within 0.13 meV per atom in nine of ten, but about one magnetic run in fifty ended in another state."}, "notes": ["The moments are spins alone, and a site's is that within a sphere whose radius is about 0.4 of its atom's shortest bond.", "A label such as Mn1 counts that element's sites, in the structure's order.", "In our tests on oxides, the gap in r²SCAN with a U missed measured ones by 0.5 eV on average, and was about as often too wide as too narrow."], "caution": "Some of these results are doubtful; see the notes after them.", "structure": {"cell": {"a": 5.839, "c": 51.516}, "sites": [["Ba", "3a", 0, 0, 0], ["Ba", "6c", 0, 0, 0.1456], ["Ba", "6c", 0, 0, 0.2264], ["Ba", "6c", 0, 0, 0.3885], ["Ca", "6c", 0, 0, 0.0746], ["Mn", "3b", 0, 0, 0.5], ["Mn", "6c", 0, 0, 0.451], ["V", "6c", 0, 0, 0.3029], ["O", "6c", 0, 0, 0.3355], ["O", "18h", 0.1462, 0.8538, 0.4768], ["O", "18h", 0.1527, 0.8473, 0.5689], ["O", "18h", 0.1594, 0.8406, 0.7088]], "relaxed_in": "r²SCAN+U (U = 1.7 eV on Mn and 1 eV on V)", "starting_structure": "a calculated one from the Materials Project"}, "values": {"magnetic_order": "antiferromagnetic", "kind_of_order_is_decided_in_this_method": true, "net_moment_μB_per_formula_unit": 0.0, "site_moments_μB": {"Mn1": [2.56, -2.56], "Mn2": [2.53, -2.53]}, "list_of_orders": [{"order": "the ground state's order (spins opposed in all of the Mn1–Mn2 pairs at 2.54 Å, 2/3 of the Mn1–Mn1 pairs at 5.84 Å and 2/3 of the Mn2–Mn2 pairs at 12.57 Å)", "energy_meV_per_magnetic_atom": -16.1}, {"order": "spins opposed in all of the Mn1–Mn2 pairs at 2.54 Å, 2/3 of the Mn1–Mn1 pairs at 5.84 Å and 1/3 of the Mn2–Mn2 pairs at 12.57 Å", "energy_meV_per_magnetic_atom": -16.1}, {"order": "spins opposed in all of the Mn1–Mn2 pairs at 2.54 Å, none of the Mn1–Mn1 pairs at 5.84 Å and none of the Mn2–Mn2 pairs at 12.57 Å", "energy_meV_per_magnetic_atom": -14.3}, {"order": "parallel spins", "energy_meV_per_magnetic_atom": 0}]}, "ground_state": {"method": "r²SCAN+U", "program": "dft", "energy_above_hull_meV_per_atom": 0}, "notes_on_the_results": {"notes": ["By their coarse meshes of k-points, the list's energies can be several meV off.", "Spins are opposed in all of the Mn1–Mn2 pairs at 2.52 Å.", "This is the lowest state found from 11 collinear starts. The list's distances and energies, per Mn, are from rougher runs with fewer k-points, on the structure relaxed from parallel spins. With the two compared states relaxed and with the full k-points, this state lies 18.0 meV per Mn below parallel spins. The list leaves out further states, from −14.3 up."]}}